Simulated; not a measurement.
{"formula": "BaAl2Te4", "space_group": "P4/nbm", "property": "point defect", "of": {"defect": "La on Ba's site"}, "method": {"name": "HSE06 supercell at one k-point, with the atoms held where r²SCAN+rVV10 left them after a search in PBEsol, and corrected for its size", "program": "VASP 6.6.1, with our DFT code for the band gap and the permittivities, and pydefect 0.10.1 for the correction", "known_error": "Twenty donors' levels were 0.13 eV from measured ones on average, but the eight deeper than 0.1 eV were 0.3 off and the worst 1.2."}, "notes": ["Charges from +1 to −3 were calculated, in a supercell of 56 atoms whose images lie 13.4 Å apart. There, at one mean-value k-point, away from Γ, VASP relaxed 20 defect structures with PBEsol, and then, with r²SCAN+rVV10, the best at each charge that the defect held. A relaxation stops, often at its first step in the second functional, once it is predicted to gain under 4 meV more in the first or 8 meV in the second, and that gain is counted. One that runs out of steps may have up to 50 meV left. The size correction (after Kumagai and Oba) uses a static permittivity of 8.7 to 10.6 by axis.", "Only the nearest neighbours are listed, so longer bonds may be left out.", "The remaining notes are on the crystal's structure and ground state.", "The gap in r²SCAN+rVV10 is typically 20 to 30% too narrow, by our tests.", "With spin–orbit coupling a gap in r²SCAN+rVV10 is usually too narrow, so it needn't be nearer the real one than the gap without."], "caution": "Some of these results are doubtful; see the notes after them.", "structure": {"origin_choice": 2, "cell": {"a": 8.551, "c": 6.709}, "sites": [["Ba", "2a", 0.25, 0.25, 0], ["Al", "2c", 0.75, 0.25, 0], ["Al", "2d", 0.75, 0.25, 0.5], ["Te", "8m", 0.0821, 0.9179, 0.2513]], "relaxed_in": "r²SCAN+rVV10", "starting_structure": "a measured one from the Crystallography Open Database"}, "values": {"host_band_gap_eV": 2.25, "stable_charges": null, "transition_levels": [{"charges": "+1/0", "above_valence_band_eV": null, "below_conduction_band_eV": null}]}, "ground_state": {"method": "r²SCAN+rVV10", "program": "our DFT code", "energy_above_hull_meV_per_atom": 0, "magnetic_order": "none"}, "notes_on_the_results": {"notes": ["VASP then ran HSE06 on three of the defect's structures and on the perfect cell, with the atoms held. Those are the states that were stable in r²SCAN or might become so, with any other spin that lay lowest in PBEsol but that neither of the two could hold, and the hybrid hasn't tested any other charge. The valence-band top is the perfect cell's highest level, moved by r²SCAN's step from its k-point to the true top, and the gap of 2.3 eV is HSE06's by our DFT code. These values leave out spin–orbit coupling, which narrows the ground state's gap by 0.24 eV.", "The study in r²SCAN has these doubts. At a charge of 0 the electron settles on La, whose empty 4f levels r²SCAN puts too low, so that charge's energy and levels aren't settled. The hybrid ran only on its structures, so a level beside a charge of 0 isn't settled here either.", "As the Fermi level rises through the gap, the defect's charge seems to go from +1 to 0. (+1/0) isn't settled: at a charge of 0, the study in r²SCAN, with self-interaction taken out, traps its electron, and the hybrid binds it less than that study does, and by under 0.6 eV if at all, on a structure from that study. It isn't known whether the defect can turn negative.", "Counting from the valence-band top, the study from r²SCAN+rVV10's energies, in the same gap, has (+1/0) at 1.93 eV. That study's energy at a charge of 0 isn't plain r²SCAN's, whose self-interaction tends to spread a carrier. The trapped electron's energy is taken from its orbital, as calculated in the same structure without that carrier. Not all of that study's levels are settled.", "At a charge of +1, it has 8 Te at 3.46 Å and 4 Al at 4.22 Å, where Ba had 8 Te at 3.60 Å and 4 Al at 4.28 Å.", "With self-interaction taken out, the study in r²SCAN traps an electron 0.32 eV from the conduction-band bottom, at a charge of 0. Methods can differ by half an eV or more on such a carrier, even on one structure.", "Where La has a partly filled d or f shell, its levels are less sure, since its structures and spins come from semilocal functionals, and a hybrid too can misplace such a shell. At a charge of −1 the extra electrons spread widely from each of the search's usual starting structures that settled in PBEsol, whose conduction band lies too low. So four distorted starting structures were relaxed again at a k-point where that band lies 0.30 eV higher. None gave a settled structure with those electrons localised in the gap. A DX centre isn't ruled out.", "These further numbers aren't settled. A state at a charge of 0 isn't counted, since a carrier is bound less than in r²SCAN with its self-interaction taken out. If it is counted, then by HSE06's own states, at +1 and 0, (+1/0) lies 0.02 eV below the conduction-band bottom.", "No starting structure put a second electron into the first one's distortion, so a state with two may lie lower than any here, which would deepen its level or add one."]}, "run_times": {"this_property": ["Our DFT code, r²SCAN single point, 2 runs (14 atoms): 11 s (24 k-points) and 13 s (72 k-points) on 4 vCPUs (AMD EPYC).", "Our DFT code, r²SCAN single point with band energies (14 atoms, 24 k-points, bands at 34 k-points): 9 s on 16 vCPUs (AMD EPYC).", "Our DFT code, r²SCAN single point with band energies, 2 runs (14 atoms): 11 s (54 k-points, bands at 4 k-points) and 12 s (24 k-points, bands at 11 k-points) on 4 vCPUs (AMD EPYC).", "Our DFT code, HSE06 single point with band energies (14 atoms, 36 k-points, bands at 1 k-point): 1.8 min on 16 vCPUs (Intel Xeon).", "Our DFT code, r²SCAN DFPT Γ-point phonons, permittivity and Born charges with their ground state (14 atoms, 36 k-points, further k-points of its own for the field's response): 14 min on 4 vCPUs (AMD EPYC 7R32).", "pydefect, finite-size charge corrections, 28 runs: 2 to 3 s each on 4 vCPUs (Intel Xeon), summing to 59 s.", "Its runs, timed or not, include those on the perfect crystal, and the semilocal search for the defect's structures."]}}